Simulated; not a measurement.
{"formula": "LuNiGa4", "space_group": "Cmcm", "property": "plasma frequency and Fermi velocity", "method": {"name": "r²SCAN", "program": "The DFT code and BoltzTraP2 26.3.1", "known_error": "In our tests on 28 metals, its plasma frequencies missed the measured ones by 13% in the median and were mostly too high, most of all in the magnets Fe and FeSn, at 1.7 and 2.6 times the measured."}, "notes": ["BoltzTraP2 interpolated the bands from 1265 irreducible k-points. The sums over the Fermi surface are at 300 K, without spin–orbit coupling. The plasma frequency is Drude's, unscreened. All electrons are taken to have one mean free path λ, which isn't calculated. Correlations that make electrons heavier are left out."], "structure": {"cell": {"a": 4.008, "b": 14.889, "c": 6.552}, "sites": [["Lu", "4c", 0, 0.378, 0.25], ["Ni", "4c", 0, 0.7249, 0.25], ["Ga", "4a", 0, 0, 0], ["Ga", "4c", 0, 0.5687, 0.25], ["Ga", "8f", 0, 0.1843, 0.0513]], "relaxed_in": "r²SCAN", "starting_structure": "a calculated one from the Materials Project"}, "values": {"plasma_frequency_eV": 4.88, "rms_fermi_velocity_1e5_m_per_s": 7.19, "resistivity_times_mean_free_path_1e-16_ohm_m2": 16.0, "lowest_plasma_frequency_eV": 3.62, "highest_plasma_frequency_eV": 5.8, "resistivity_times_mean_free_path_along_best_axis_1e-16_ohm_m2": 12.0, "resistivity_times_mean_free_path_along_worst_axis_1e-16_ohm_m2": 26.7}, "ground_state": {"method": "r²SCAN", "program": "dft", "energy_above_hull_meV_per_atom": 0, "magnetic_order": "none"}, "notes_on_the_results": {"notes": ["The plasma frequency is 5.80 eV along a, 4.98 along c and 3.62 along b, with a root mean square of 4.88. On their own k-mesh, these sums have 0.29 states per eV and atom at the Fermi level.", "The resistivity times λ is 12.0 × 10⁻¹⁶ Ω m² along a, 15.1 along c and 26.7 along b, with a harmonic mean of 16.0."]}, "run_times": {"this_property": ["r²SCAN single point with band energies, 8 runs (12 atoms, 240 k-points): from 17 s (bands at 83 k-points) to 32 s (bands at 632 k-points) on 16 vCPUs (AMD EPYC), summing to 3.4 min.", "BoltzTraP2, band interpolation and Boltzmann transport, 4 runs (12 atoms, 7 bands): from 7 s (83 irreducible k-points) to 16 s (1,265 irreducible k-points) on 4 vCPUs, summing to 44 s.", "Together these used 57 vCPU-minutes."]}}